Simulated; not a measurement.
{"title": "an adsorbed ReBr₃ taking Br from the terrace, and leaving as ReBr₄, on Re(0001) with 1 Br on the cell's terrace", "sort": "a metal adatom's uptake of a ligand, and its desorption", "process": "chemical etching, by neutral molecules or atoms in a vacuum, with no ions, light or solvent", "equation": "*ReBr₃ + *Br → ReBr₄(g)", "notation": "A star marks an atom or group that is bound to the metal, and (g) one molecule in the gas. The adatom is written with every ligand that touches it, whether or not that also touches the terrace.", "surface": "Re(0001), with one Re adatom as *ReBr₃, and 1 further Br on the terrace in each cell (1.0 per nm²). A learned potential relaxed 228 arrangements, and DFT 3 of the lowest that have just those ligands on the adatom, a further Br near it and a whole terrace. The lowest that kept those ligands and the terrace in DFT is used, and another form may be lower.", "series": [{"series": "A metal's adatom takes a ligand from the terrace and desorbs (the element that it takes: Br; the atoms of that element that it already has: 3; its other ligands, which are O atoms: 0; the atoms of that element on the cell's terrace: 1)", "what_changes": "the metal and its face", "here": "Re on Re(0001)"}, {"series": "A metal's adatom takes a ligand from the terrace and desorbs (the metal and its face: Re on Re(0001); the atoms of that element that it already has: 3; its other ligands, which are O atoms: 0; the atoms of that element on the cell's terrace: 1)", "what_changes": "the element that it takes", "here": "Br"}, {"series": "A metal's adatom takes a ligand from the terrace and desorbs (the metal and its face: Re on Re(0001); the element that it takes: Br; its other ligands, which are O atoms: 0; the atoms of that element on the cell's terrace: 1)", "what_changes": "the atoms of that element that it already has", "here": 3}, {"series": "A metal's adatom takes a ligand from the terrace and desorbs (the metal and its face: Re on Re(0001); the element that it takes: Br; the atoms of that element that it already has: 3; its other ligands, which are O atoms: 0)", "what_changes": "the atoms of that element on the cell's terrace", "here": 1}], "method": {"slab": "The slab was cut from the bulk crystal, with 4 atomic layers. The lowest 2 are held at the bulk's places. For this record DFT relaxed all but the 32 held atoms of the slab's 69 (Re₆₅Br₄), in a periodic cell of 11.01 by 11.01 Å at 120° (1.05 nm²) that is 25 Å high.", "dft": "Plane-wave PAW DFT, with a cutoff of 510 eV (around which the plane waves fade out), a 3×3 mesh of k-points centred on Γ, Gaussian smearing of 0.2 eV and a dipole correction. Each gas is one molecule in a box, at the same cutoff. Structures were converged on r²SCAN+rVV10's own forces, to 0.03 eV/Å unless a doubt says otherwise, by our optimiser, in which a learned potential only chooses the next point. Each energy is then a single point with a search for lower electronic states, magnetic ones included. The values in rev-vdW-DF2 and RPBE are such single points on r²SCAN+rVV10's structures, and not those methods' own minima or saddles. RPBE has no dispersion term, so can put a state that dispersion binds, as it does a large adsorbed molecule, far too high.", "search": "Paths were searched with the potential PET-MAD (PET-MAD-S 1.6, learned from r²SCAN without spin), with D3(BJ) added. From 2 choices of reacting atoms it relaxed 240 poses with the bonds half made, tried to climb from 0 of them to saddles, and drove the bonds from 78 other starts, and found 0 paths. The choices were of these sorts: with Br pulled along the terrace; with Br pulled off the terrace. A path, or another reaction altogether, may exist. Beside those counts, a second search from 20 new starts, with another learned potential, offered DFT no further path.", "warnings": "The optimiser's points go through the program's interface for dynamics, which can warn of a trajectory's energy whenever the search jumps to an unrelated structure. A real change of electronic state at a given structure shows against its single point, and is then listed as a doubt."}, "known_errors": ["This sort of step hasn't been checked against measurements. In a related check of 14 measured bonds of H, O, Cl and I atoms to metals, r²SCAN+rVV10 overbound by a mean 12% (28% in the four with a halogen), where RPBE erred by 5%.", "In 25 such steps whose site and path were searched again, from other seeds and harder, the barrier moved by a mean 0.09 eV (16%). It fell by 0.1 to 0.2 eV in four, and rose by 0.1 to 0.5 eV in six. ", "Energies are electronic ones, extrapolated to no smearing, with no zero-point, thermal or entropy terms and no spin–orbit coupling. They hold for this slab and coverage, and the slab's size wasn't varied for this case.", "The adatom stands for one that a step edge, an ion or earlier etching has supplied, and the cost of making it isn't included. Real metals often etch through a thicker reacted layer, or as dimers and trimers, which weren't calculated."], "doubts": ["The leaving molecule has an open shell, for which semilocal DFT without spin–orbit coupling is less sure. That bears only on the energies to the gas."], "reacting_bonds": {"mechanism_searched": "The adatom binds one more Br, which may also stay bound to the terrace. The path ends at the adsorbed ReBr₄, if that has a minimum, and the desorption is then given only as an energy.", "bonds_to_form": ["Re65–Br69"], "bonds_free_to_break_or_stay": ["Re63–Br69", "Re52–Br69", "Re51–Br69"]}, "outcome": "No path for this step was found, so the barrier is unknown. The search ended thus: “The search with the potential found no path.” The product is the lowest that a separate search with the potential found, relaxed by DFT.", "values": [{"quantity": "barrier", "definition": "No path was found.", "eV": null}, {"quantity": "reaction energy", "definition": "The energy of the products apart less that of the surface before the step. It's negative where the step releases energy.", "eV": null, "withheld_because": ["The surface before the step isn't as it's described, since the adatom gained or lost a ligand as it was relaxed again."]}], "notes": ["The path was built on another form of the surface, to which the potential relaxed it. In DFT that lies 0.51 eV below the prepared one, whose place it takes as the reference.", "A separate search found no form of the adsorbed product that kept just its ligands and the terrace."], "states": {"about": "All of these are r²SCAN+rVV10's, unless a key names another method. An atom's number is its place in the cell, and a bonded neighbour is any atom within about 1.3 times the sum of the covalent radii, which at a saddle can be a mere contact. Atoms' moments are Hirshfeld's. Where a molecule has no bound empty level, its LUMO is a state of its box. A d band's centre is taken from 10 eV below the Fermi level to 5 eV above. The dipole is the whole cell's, and is positive where its positive end is on top.", "in_order": [{"state": "the surface before the step", "is": "a minimum", "lengths_Å": {"Re65–Br69": 4.91, "Re63–Br69": 2.66, "Re52–Br69": 2.66, "Re51–Br69": 2.63}, "bonded_neighbours_Å": {"Re51": "Br69 2.63, 9 Re at 2.65 to 2.83", "Re52": "9 Re at 2.63 to 2.82, Br69 2.66", "Re63": "9 Re at 2.62 to 2.83, Br69 2.66", "Re65": "Re58 2.35, Re54 2.40, Re59 2.56, Re53 3.27, Br67 2.42", "Br69": "Re51 2.63, Re63 2.66, Re52 2.66"}, "bader_charges_e": {"Re51": 0.05, "Re52": 0.06, "Re63": 0.1, "Re65": 0.25, "Br69": -0.43}, "work_function_eV": 5.11, "d_band_centres_from_the_fermi_level_eV": {"Re51": -0.82, "Re52": -0.81, "Re63": -0.92, "Re65": -0.85}, "dipole_e_Å": 0.1}, {"state": "the surface after the step", "is": "a minimum", "bonded_neighbours_Å": {"Re51": "9 Re at 2.62 to 2.75", "Re52": "9 Re at 2.62 to 2.75", "Re63": "9 Re at 2.62 to 2.75"}, "bader_charges_e": {"Re51": -0.08, "Re52": -0.08, "Re63": -0.08}, "work_function_eV": 5.12, "dipole_e_Å": 0.11}, {"state": "the leaving gas", "is": "a molecule of ReBr₄", "lengths_Å": {"Re65–Br69": 2.37}, "bonded_neighbours_Å": {"Re65": "Br67 2.37, Br69 2.37, Br66 2.37, Br68 2.37", "Br69": "Re65 2.37"}, "bader_charges_e": {"Re65": 1.37, "Br69": -0.34}, "moments_muB": {"molecule": 3.0, "Re65": 2.21, "Br66": 0.2, "Br67": 0.2, "Br68": 0.2}, "homo_lumo_gap_eV": {"r²SCAN+rVV10": 1.19}}]}, "structures": {"about": "Positions in Å of the reacting groups and the atoms that hold them, with the vacuum along +z. The minima and saddles are r²SCAN+rVV10's. The slab is periodic in its plane, so two bonded atoms may be printed a cell apart.", "the surface before the step": "Re51 -1.33 5.55 12.65; Re52 2.72 -1.56 12.64; Re53 4.14 0.80 12.71; Re54 2.64 3.12 12.67; Re55 1.34 5.54 12.59; Re56 5.50 -1.56 12.61; Re57 6.89 0.76 12.64; Re58 5.66 3.17 12.65; Re59 4.19 5.53 12.79; Re60 2.77 7.94 12.60; Re63 6.84 5.53 12.62; Re65 4.20 3.58 14.44; Br66 5.54 -0.08 14.81; Br67 4.31 3.20 16.83; Br68 2.66 6.45 14.77; Br69 2.75 -3.21 14.73", "the surface after the step": "Re51 -1.38 5.56 12.61; Re52 -2.75 7.94 12.61; Re53 -1.38 10.32 12.61; Re54 2.75 3.18 12.61; Re55 1.38 5.56 12.61; Re56 0.00 7.94 12.61; Re57 -4.13 0.79 12.61; Re58 -5.50 3.18 12.61; Re59 4.13 5.56 12.61; Re60 2.75 7.94 12.61; Re63 -4.13 5.56 12.61"}, "run_times": ["search for an adatom's site with the learned potential PET-MAD and D3(BJ), 2 runs (69 atoms): 632 to 778 s each on 16 vCPUs (Intel Xeon).", "r²SCAN+rVV10 relaxation, with the learned potential PET-MAD choosing the steps, 7 runs (64 to 69 atoms): 119 to 847 s each on 16 vCPUs (AMD EPYC, Intel Xeon).", "r²SCAN+rVV10 single point, with a search for lower electronic states, 7 runs (64 to 69 atoms): 439 to 1,750 s each on 16 vCPUs (AMD EPYC, Intel Xeon).", "r²SCAN+rVV10 relaxations of a molecule in the DFT code, from several shapes and spins (5 atoms): 1,679 s on 8 vCPUs (Intel Xeon).", "search for the step's paths with the learned potential PET-MAD and D3(BJ), 2 runs (69 atoms): 1,699 to 4,362 s each on 16 vCPUs (Intel Xeon).", "starts for a second search with the learned potential PET-MAD and D3(BJ), 2 runs (69 atoms): 366 to 375 s each on 8 vCPUs (AMD EPYC).", "searches for saddles and their ends with a learned potential, and not DFT, 2 runs (69 atoms): 51 to 63 s each on one shared H100.", "search for the lowest product with the learned potential PET-MAD and D3(BJ) (69 atoms): 209 s on 16 vCPUs (AMD EPYC).", "r²SCAN+rVV10 relaxation of a molecule in the DFT code, with the learned potential PET-MAD choosing the steps, 4 runs (5 atoms): 69 to 440 s each on 16 vCPUs (AMD EPYC, Intel Xeon).", "r²SCAN+rVV10 single point of a molecule in the DFT code, with a search for lower electronic states, 3 runs (5 atoms): 28 to 82 s each on 16 vCPUs (AMD EPYC, Intel Xeon).", "rev-vdW-DF2 single point of a molecule in the DFT code, with a search for lower electronic states (5 atoms): 25 s on 16 vCPUs (Intel Xeon).", "RPBE single point of a molecule in the DFT code, with a search for lower electronic states (5 atoms): 12 s on 16 vCPUs (AMD EPYC).", "rev-vdW-DF2 single point, with a search for lower electronic states, 2 runs (64 to 69 atoms): 304 to 805 s each on 16 vCPUs (AMD EPYC, Intel Xeon).", "RPBE single point, with a search for lower electronic states, 2 runs (64 to 69 atoms): 353 to 751 s each on 16 vCPUs (AMD EPYC, Intel Xeon).", "r²SCAN+rVV10 force constants by finite differences in the DFT code, 3 runs (5 to 69 atoms): 135 to 1,244 s each on 16 vCPUs (AMD EPYC, Intel Xeon)."]}